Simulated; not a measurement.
{"formula": "KBe2ScCl8", "space_group": "R-3", "property": "refractive index and optical absorption", "method": {"name": "r²SCAN+rVV10 by independent particles, moved to HSE06's gap, without excitons, local fields, phonons or spin–orbit coupling", "program": "dft", "known_error": "In our tests on 54 crystals with direct gaps over 1.2 eV, it missed the refractive index measured below the gap by 3% on average, while Abbe numbers were about a quarter too high, and absorption near the edge was often only half the measured."}, "notes": ["The onsets rest on HSE06's gap, which is too narrow in such halides, and leave out excitons, which lower a real edge and so take back part of that error. In our tests on five, that gap lay from 1.5 eV under the measured edge of absorption to 0.3 above it.", "Coordinates of k are in the reciprocal axes of the conventional cell.", "The remaining notes are on the crystal's structure and ground state.", "The gap of a halide in r²SCAN+rVV10 is typically 25 to 35% too narrow, by our tests."], "values": {"refractive_index_at_long_wavelengths": 1.77, "electronic_permittivity": 3.12, "refractive_index_at_589_nm": 1.8, "refractive_index_at_589_nm_by_polarisation": {"across c": 1.8, "along c": 1.81}, "birefringence_at_long_wavelengths": 0.009, "birefringence_at_589_nm": 0.012, "abbe_number": 34, "onset_of_direct_absorption_at_1_per_μm_eV": 4.4, "onset_above_band_gap_eV": 0.04, "onset_of_direct_absorption_at_10_per_μm_eV": 5.22, "direct_absorption_at_589_nm_per_μm": 0, "efficiency_of_an_ideal_solar_cell_0.5_μm_thick_by_direct_absorption_percent": 0.0}, "structure": {"cell": {"a": 5.987, "c": 26.21}, "sites": [["K", "3a", 0, 0, 0], ["Be", "6c", 0, 0, 0.2497], ["Sc", "3b", 0, 0, 0.5], ["Cl", "6c", 0, 0, 0.3233], ["Cl", "18f", 0.0089, 0.3434, 0.8891]], "relaxed_in": "r²SCAN+rVV10", "starting_structure": "a calculated one from the Alexandria database"}, "ground_state": {"method": "r²SCAN+rVV10", "program": "dft", "energy_above_hull_meV_per_atom": 38, "magnetic_order": "none"}, "notes_on_the_results": {"notes": ["Every transition is moved up by 1.13 eV, which makes the least direct gap 4.39 eV, as in HSE06. The band gap in HSE06 is 4.36 eV, and without phonons nothing is absorbed between the two.", "The transition across r²SCAN+rVV10's least direct gap, at a point near k = (0.65, −0.39, 0.77), is weak: its Kane energy 2|p|²/m is 0.02 eV, as a mean over polarisations (0.01 across c and 0.04 along c). The first transition at that point whose mean Kane energy is 1 eV or more lies 2.97 eV higher.", "The polarisations' onsets lie close together: their spread, from where one reaches 1 per μm to where all do, is 0.02 eV.", "Up to 11 eV, the mean ε₂, smoothed by 0.1 eV, has peaks of 2.1 at 6.0 eV and 2.1 at 7.5 eV."]}, "run_times": {"this_property": ["HSE06 single point with band energies (12 atoms, 25 k-points, bands at 5 k-points): 26 s on 16 vCPUs (Intel Xeon).", "r²SCAN+rVV10 single point with independent-particle optics (12 atoms, 81 k-points, 96 bands, k·p interpolation between the k-points): 34 s on 4 vCPUs (Intel Xeon).", "r²SCAN+rVV10 single point with independent-particle optics (12 atoms, 81 k-points, 1 k-point for the optics, 29 empty bands): 30 s on 4 vCPUs (Intel Xeon).", "Together these used 11 vCPU-minutes."]}}